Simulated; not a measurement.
{"material": "amorphous SiO₂/largely crystalline HfO₂ with an oxide layer of 50% V and 50% W", "family": "dipole layers between amorphous silica and largely crystalline hafnia", "design": {"dopant": "V", "codopant": "W", "share": 50}, "added_cations_1e14_per_cm2": {"V": 3.63, "W": 3.63}, "method": "Learned potentials made this structure. NEP89 quenched the two films, and PET-MAD relaxed them, and then, with every mass set to 25 u, melted the middle of the stack at 5000 K, held it at 3200 K for 4.5 ps, cooled it to 1400 K in 9 ps and then to 100 K, and relaxed it. r²SCAN at 500 eV (PAW, Γ point, dipole correction) then relaxed it for up to 12 steps, towards 0.12 eV/Å. Atoms tagged 0 stayed where the potentials put them, and those tagged 2 moved as one body. The undoped stacks' and crystalline oxides' values were calculated beforehand in the DFT code, with the same PAW files. A threshold shift is the vacuum step of a blank, which is the same stack with a layer of HfO₂, less this stack's. Each film's order is measured by the strongest Bragg peak of its outermost 12 cations, which is 1 in a perfect crystal. With only that many atoms, even a glass has a sizeable peak by chance. They are mostly atoms that are held during the melt, so either film can be less ordered nearer the layer. A cell counts only if a chain of bonds to oxygen joins the silica to the hafnia. By our own rule, a bond is within 1.25 times the sum of two covalent radii, or 3.1 Å for Ag, Cd, Hg, Tl, Pb, Bi and Po. This test wasn't applied to the blank's cells, or to those of the check against measurements.", "check_against_measurements": "This method missed its check: for six elements, differences between mean shifts were 0.32 V off, where 0.25 was allowed and predicting no change gives 0.44. That supports a large change's direction, and not its size. The other quantities are unchecked. No measured shift was compared for V. No measured shift was compared for W.", "limits": "There is no silicon channel, gate metal or fixed charge, and the layer was put at the interface by hand. The potentials have no explicit long-range electrostatics. PET-MAD's energies favour large dipoles more than r²SCAN's do, so it probably exaggerates differences between layers. The slab's free faces can set its gap. The melt's height is fixed by an assumed volume for each oxide, which the added thickness mostly repeats.", "zero_of_the_shifts": "The blank only adds HfO₂ to HfO₂, which should shift nothing, yet its vacuum step lies 0.26 ± 0.05 V from that of the stack with no layer, for an unknown cause. So the zero of these shifts is unsure by about that much, and those from the blank were mostly more negative than the measured ones. This layer's mean shift is negative from the blank and positive from the stack with no layer, so the calculation doesn't show which way it moves a threshold.", "threshold_shift_of_all_cells_V": {"mean": -0.227, "standard_error": 0.069, "cells": 107, "mean_from_the_stack_with_no_layer": 0.031}, "r2SCAN": {"vacuum_step_hafnia_less_silica_eV": -1.878, "slab_gap_eV": 0.417, "highest_filled_state_shares": {"O": 0.93, "Si": 0.07, "Hf": 0.0, "W": 0.0, "V": 0.0}, "lowest_empty_state_shares": {"O": 0.26, "Si": 0.0, "Hf": 0.03, "W": 0.08, "V": 0.63}, "threshold_shift_V": 1.33, "largest_force_left_eV_per_angstrom": 0.098, "dopants": {"V": {"effective_coordination_number": 3.78, "oxygen_bond_angstrom": 1.716, "share_of_its_oxygens_on_Si": 0.0, "share_of_its_oxygens_on_Hf": 0.81}, "W": {"effective_coordination_number": 4.46, "oxygen_bond_angstrom": 1.827, "share_of_its_oxygens_on_Si": 0.0, "share_of_its_oxygens_on_Hf": 0.59}}, "strongest_Bragg_peak_of_the_outermost": {"Hf": 1.0, "Si": 0.59}, "fewest_bonds_to_cut_to_part_the_films": 2, "Si_O_Si_bridges": 45, "oxygens_on_one_Si": 5, "O_O_bonds": 0}, "structure_from_the_learned_potentials": {"cell_angstrom": [10.5, 10.5, 30.0], "elements": "O O Si Si O O O O O Si O O O Si Si Si O O Si O Si O O Si O Si O Si O O O O O O O Si Si O Si O Si Si Si O O O Si Si O Si O O O O Si O O Si O O O O O O Si O O O O O Si O Hf O O O O Hf Hf Hf O O O O O Hf O Hf O Hf O O O O Hf Hf O O Hf O O O Hf Hf Hf O O O O Hf O O Hf O O Hf Hf O O O O O O O O Hf O Hf O O O O Hf O O O Hf Hf O Hf O O Hf O O O O O O O W V O W O O V O O O O O O W V O O O O O V W O O", "tags": "010111000101001111101011001110110110000000100001010000011011101101010011221212221111212121112222121211121222112221121122122111121112122122211212111111111111111111111111111111", "positions_angstrom": [[4.548, 9.423, 6.047], [9.821, 3.494, 9.228], [1.286, 8.733, 8.656], [0.882, 2.479, 9.604], [3.65, 2.112, 12.673], [3.528, 1.048, 10.351], [8.358, 1.677, 8.217], [8.595, 7.397, 7.511], [8.01, 4.345, 7.323], [4.754, 6.658, 9.964], [7.079, 8.586, 5.558], [0.26, 1.429, 10.676], [4.397, 6.359, 8.434], [4.321, 5.8, 6.938], [5.402, 8.683, 11.861], [3.437, 0.686, 11.925], [8.766, 8.353, 10.016], [5.718, 3.794, 12.498], [9.116, 4.511, 10.451], [0.946, 1.65, 8.199], [9.353, 7.266, 8.958], [2.76, 8.645, 7.969], [5.938, 1.225, 9.44], [4.273, 3.515, 13.226], [8.089, 6.135, 5.331], [7.242, 4.876, 5.978], [7.05, 8.86, 12.037], [4.484, 2.007, 9.487], [4.616, 10.079, 12.221], [6.336, 0.711, 5.075], [5.176, 8.201, 10.301], [3.413, 6.29, 10.775], [6.229, 2.314, 7.115], [0.834, 9.981, 16.754], [9.087, 1.79, 16.291], [0.662, 1.818, 6.589], [0.393, 9.435, 5.982], [3.767, 2.085, 8.049], [6.037, 2.273, 5.517], [2.039, 2.406, 6.013], [8.977, 3.139, 7.786], [6.831, 1.205, 8.115], [0.636, 10.458, 11.238], [0.237, 0.528, 5.683], [6.647, 10.227, 7.494], [4.456, 2.57, 5.376], [3.451, 2.866, 6.632], [8.652, 8.638, 11.635], [1.895, 8.942, 5.54], [3.371, 6.437, 12.385], [9.952, 2.892, 6.504], [6.951, 3.549, 5.006], [3.434, 4.455, 6.914], [9.718, 8.455, 5.388], [8.378, 7.651, 5.923], [4.977, 3.446, 10.041], [1.977, 3.484, 9.97], [3.227, 8.516, 6.395], [9.749, 9.859, 11.865], [1.867, 6.94, 12.704], [1.935, 0.111, 12.241], [3.613, 6.975, 6.067], [4.342, 3.185, 14.806], [7.669, 3.815, 10.704], [6.135, 9.835, 5.997], [8.945, 5.844, 9.589], [0.512, 7.299, 8.833], [10.021, 4.695, 11.751], [0.296, 9.447, 7.595], [5.799, 5.492, 6.372], [6.095, 4.177, 10.963], [1.238, 9.504, 10.055], [1.472, 0.154, 23.465], [5.307, 8.908, 22.986], [6.596, 10.205, 21.191], [0.104, 0.158, 24.938], [8.678, 5.745, 20.022], [9.309, 1.903, 24.565], [1.471, 7.154, 23.464], [9.309, 8.902, 24.567], [4.06, 0.395, 20.964], [8.664, 8.276, 20.194], [6.4, 0.025, 17.964], [5.389, 5.904, 16.477], [5.352, 7.157, 24.944], [1.019, 5.779, 16.819], [8.164, 0.153, 24.993], [4.965, 5.303, 20.925], [2.584, 1.904, 23.181], [0.111, 5.217, 20.843], [5.912, 8.394, 19.216], [9.295, 3.644, 20.976], [0.105, 7.157, 24.938], [8.164, 3.654, 24.992], [4.056, 8.902, 24.569], [6.721, 7.154, 23.47], [2.811, 4.435, 16.668], [0.057, 5.41, 22.98], [2.424, 7.184, 19.408], [7.832, 1.904, 23.181], [0.458, 2.914, 14.733], [9.228, 0.202, 20.957], [0.128, 6.131, 13.047], [1.472, 3.654, 23.464], [4.927, 9.028, 20.944], [8.163, 7.153, 24.994], [5.352, 0.156, 24.942], [7.833, 5.405, 23.18], [10.219, 7.403, 17.117], [7.674, 0.341, 19.596], [7.835, 8.903, 23.182], [5.353, 3.656, 24.944], [4.056, 5.403, 24.57], [6.568, 4.02, 21.382], [1.236, 3.633, 21.292], [4.057, 1.903, 24.57], [4.033, 2.302, 16.502], [0.958, 8.928, 19.103], [0.057, 8.908, 22.981], [5.306, 5.409, 22.986], [2.656, 6.895, 17.39], [0.104, 3.655, 24.936], [2.911, 3.655, 24.992], [8.213, 6.376, 15.384], [6.176, 1.99, 19.785], [10.432, 1.907, 20.77], [4.056, 3.413, 20.882], [6.721, 0.153, 23.47], [7.652, 1.632, 13.83], [3.836, 7.241, 20.933], [1.998, 1.786, 16.629], [2.912, 0.154, 24.992], [2.145, 0.319, 18.191], [0.057, 1.909, 22.979], [2.585, 8.904, 23.177], [0.855, 1.426, 19.09], [9.308, 5.404, 24.566], [6.72, 3.654, 23.47], [5.305, 1.909, 22.986], [7.682, 3.769, 19.744], [1.026, 7.208, 21.225], [2.911, 7.154, 24.991], [10.481, 9.133, 20.977], [2.584, 5.404, 23.179], [3.653, 1.711, 18.728], [0.51, 5.827, 14.942], [9.259, 7.425, 12.532], [6.421, 7.118, 21.317], [3.492, 4.945, 13.068], [3.898, 0.125, 16.777], [5.058, 9.421, 17.624], [10.318, 8.99, 17.66], [0.939, 5.787, 19.072], [7.534, 2.259, 15.399], [7.561, 7.004, 17.831], [6.029, 1.633, 16.121], [4.503, 1.906, 20.253], [5.5, 8.409, 16.345], [7.183, 4.033, 15.25], [8.932, 9.79, 18.143], [6.246, 5.471, 19.38], [4.968, 3.702, 17.682], [3.669, 5.48, 19.202], [7.421, 7.074, 19.652], [0.327, 2.484, 16.24], [1.218, 0.132, 21.375], [4.61, 7.496, 12.746], [3.536, 9.152, 18.918], [8.666, 2.018, 19.315], [5.974, 5.743, 10.556], [4.095, 5.146, 17.508], [7.233, 5.572, 16.52], [7.974, 4.389, 17.696], [0.203, 3.92, 17.128]]}, "structure_after_r2SCAN": {"cell_angstrom": [10.5, 10.5, 30.0], "elements": "O O Si Si O O O O O Si O O O Si Si Si O O Si O Si O O Si O Si O Si O O O O O O O Si Si O Si O Si Si Si O O O Si Si O Si O O O O Si O O Si O O O O O O Si O O O O O Si O Hf O O O O Hf Hf Hf O O O O O Hf O Hf O Hf O O O O Hf Hf O O Hf O O O Hf Hf Hf O O O O Hf O O Hf O O Hf Hf O O O O O O O O Hf O Hf O O O O Hf O O O Hf Hf O Hf O O Hf O O O O O O O W V O W O O V O O O O O O W V O O O O O V W O O", "tags": "010111000101001111101011001110110110000000100001010000011011101101010011221212221111212121112222121211121222112221121122122111121112122122211212111111111111111111111111111111", "positions_angstrom": [[4.548, 9.423, 6.047], [9.823, 3.493, 9.224], [1.286, 8.733, 8.656], [0.879, 2.483, 9.602], [3.661, 2.121, 12.668], [3.534, 1.049, 10.349], [8.358, 1.677, 8.217], [8.595, 7.397, 7.511], [8.01, 4.345, 7.323], [4.756, 6.679, 9.949], [7.079, 8.586, 5.558], [0.248, 1.42, 10.659], [4.397, 6.359, 8.434], [4.321, 5.8, 6.938], [5.404, 8.696, 11.846], [3.437, 0.694, 11.918], [8.769, 8.366, 10.002], [5.708, 3.834, 12.463], [9.111, 4.509, 10.433], [0.946, 1.65, 8.199], [9.355, 7.27, 8.95], [2.76, 8.645, 7.969], [5.94, 1.234, 9.442], [4.26, 3.552, 13.168], [8.089, 6.135, 5.331], [7.242, 4.876, 5.978], [7.052, 8.866, 12.028], [4.485, 2.011, 9.48], [4.615, 10.086, 12.223], [6.336, 0.711, 5.075], [5.176, 8.222, 10.288], [3.406, 6.327, 10.746], [6.229, 2.314, 7.115], [0.848, 10.072, 16.653], [9.095, 1.91, 16.107], [0.662, 1.818, 6.589], [0.393, 9.435, 5.982], [3.767, 2.085, 8.049], [6.037, 2.273, 5.517], [2.039, 2.406, 6.013], [8.977, 3.139, 7.786], [6.831, 1.205, 8.115], [0.639, 10.461, 11.229], [0.237, 0.528, 5.683], [6.647, 10.227, 7.494], [4.456, 2.57, 5.376], [3.451, 2.866, 6.632], [8.653, 8.648, 11.615], [1.895, 8.942, 5.54], [3.359, 6.467, 12.35], [9.952, 2.892, 6.504], [6.951, 3.549, 5.006], [3.434, 4.455, 6.914], [9.718, 8.455, 5.388], [8.378, 7.651, 5.923], [4.972, 3.458, 10.019], [1.962, 3.482, 10.001], [3.227, 8.516, 6.395], [9.753, 9.859, 11.868], [1.861, 6.982, 12.674], [1.932, 0.13, 12.239], [3.613, 6.975, 6.067], [4.35, 3.279, 14.758], [7.659, 3.82, 10.67], [6.135, 9.835, 5.997], [8.949, 5.851, 9.588], [0.512, 7.299, 8.833], [10.001, 4.681, 11.746], [0.296, 9.447, 7.595], [5.799, 5.492, 6.372], [6.091, 4.195, 10.925], [1.245, 9.497, 10.061], [1.457, 0.288, 23.382], [5.292, 9.042, 22.903], [6.59, 10.324, 21.094], [0.088, 0.292, 24.855], [8.68, 5.888, 19.942], [9.294, 2.038, 24.482], [1.456, 7.288, 23.381], [9.294, 9.036, 24.485], [4.064, 0.524, 20.876], [8.656, 8.42, 20.122], [6.421, 0.13, 17.895], [5.384, 6.047, 16.408], [5.337, 7.291, 24.861], [1.035, 5.843, 16.753], [8.148, 0.288, 24.911], [4.98, 5.431, 20.846], [2.569, 2.038, 23.098], [0.108, 5.354, 20.763], [5.893, 8.494, 19.123], [9.301, 3.777, 20.874], [0.089, 7.291, 24.856], [8.148, 3.788, 24.909], [4.041, 9.037, 24.486], [6.705, 7.288, 23.387], [2.821, 4.505, 16.614], [0.041, 5.544, 22.898], [2.438, 7.303, 19.313], [7.817, 2.038, 23.099], [0.532, 3.038, 14.59], [9.236, 0.34, 20.88], [0.134, 6.141, 12.991], [1.456, 3.788, 23.382], [4.924, 9.158, 20.864], [8.148, 7.287, 24.912], [5.337, 0.29, 24.86], [7.817, 5.539, 23.098], [10.254, 7.483, 17.058], [7.7, 0.461, 19.516], [7.819, 9.037, 23.099], [5.337, 3.79, 24.861], [4.041, 5.538, 24.487], [6.579, 4.156, 21.29], [1.23, 3.772, 21.206], [4.042, 2.037, 24.488], [4.044, 2.428, 16.452], [0.956, 9.041, 19.006], [0.042, 9.042, 22.899], [5.291, 5.543, 22.904], [2.698, 6.963, 17.306], [0.088, 3.789, 24.854], [2.896, 3.789, 24.909], [8.199, 6.526, 15.321], [6.168, 2.122, 19.711], [10.437, 2.041, 20.676], [4.069, 3.548, 20.808], [6.706, 0.287, 23.388], [7.538, 1.75, 13.708], [3.823, 7.371, 20.848], [2.0, 1.882, 16.53], [2.896, 0.288, 24.91], [2.136, 0.43, 18.087], [0.041, 2.043, 22.896], [2.57, 9.038, 23.095], [0.869, 1.534, 19.005], [9.293, 5.538, 24.484], [6.705, 3.788, 23.387], [5.29, 2.043, 22.903], [7.695, 3.902, 19.647], [1.022, 7.34, 21.145], [2.896, 7.288, 24.908], [10.486, 9.261, 20.89], [2.569, 5.538, 23.097], [3.639, 1.853, 18.649], [0.497, 5.88, 14.895], [9.257, 7.421, 12.496], [6.412, 7.25, 21.236], [3.456, 4.965, 13.008], [3.914, 0.255, 16.704], [5.07, 9.548, 17.534], [10.325, 9.087, 17.557], [0.953, 5.895, 18.991], [7.511, 2.391, 15.276], [7.574, 7.137, 17.752], [6.055, 1.765, 16.093], [4.501, 2.039, 20.165], [5.514, 8.561, 16.235], [7.18, 4.177, 15.163], [8.958, 9.911, 18.068], [6.256, 5.608, 19.288], [4.999, 3.843, 17.615], [3.686, 5.59, 19.133], [7.416, 7.212, 19.568], [0.345, 2.57, 16.084], [1.219, 0.253, 21.291], [4.612, 7.504, 12.724], [3.532, 9.263, 18.814], [8.666, 2.144, 19.222], [5.973, 5.765, 10.542], [4.092, 5.274, 17.434], [7.229, 5.696, 16.443], [8.018, 4.54, 17.617], [0.217, 3.983, 17.005]]}, "notes_on_the_results": {"note": "This is one small cell. Its step scatters from cell to cell by 0.6 to 1.2 V, depending on the layer, so only the mean of many is a prediction. A state's shares are as the DFT code divides it among the atoms, and another division would give other shares. In 26 of the 107 cells in the mean, cutting 3 bonds or fewer would part the two films. The other 81 have a mean shift of −0.27 ± 0.08 V."}, "run_times": ["melt and quench of 2 cells with the learned potential PET-MAD, 64 runs (174 atoms): 2,150 to 5,982 s each on 4 vCPUs (AMD EPYC, Intel Xeon).", "r²SCAN relaxation, 128 runs (174 atoms): 134 to 1,128 s each on 16 vCPUs (AMD EPYC, Intel Xeon).", "HSE06 single point (174 atoms): 727 s on 16 vCPUs (AMD EPYC)."]}